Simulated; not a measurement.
{"formula": "Ga3O3(PO4)", "space_group": "R3m", "property": "dielectric response", "method": {"name": "r²SCAN perturbation theory, at 0 K", "program": "dft", "known_error": "In our tests against measurements, in r²SCAN, electronic permittivities of main-group and closed-shell compounds were typically 4% too high (65 crystals), and static ones under 20 were 4% off (85, mostly measured at room temperature)."}, "notes": ["The indices and the reflectance, at normal incidence, hold well below the gap and above the vibrations, and the polarisability is by Clausius and Mossotti's relation. A single permittivity is a mean over directions, and the single index and the reflectance follow from the mean electronic permittivity. The principal indices are listed lowest first, and the birefringence is their spread.", "Tensors have x along a and y in the plane of a and b, and a Born tensor is that of the atom at its site's listed position, with a row for each direction of the field. An element's sites are numbered in the structure's order.", "The listed frequencies are harmonic, at Γ and transverse, with each degenerate set given once. Stability away from Γ wasn't calculated.", "The static permittivity is for a cell that keeps its shape, so it leaves out any part from a piezoelectric strain.", "The remaining notes are on the crystal's structure and ground state.", "The gap in r²SCAN is typically 20 to 30% too narrow, by our tests."], "structure": {"cell": {"a": 7.904, "c": 6.739}, "sites": [["Ga", "9b", 0.1299, 0.8701, 0], ["P", "3a", 0, 0, 0.5894], ["O", "3a", 0, 0, 0.8238], ["O", "9b", 0.207, 0.793, 0.772], ["O", "9b", 0.2265, 0.7735, 0.1965]], "relaxed_in": "r²SCAN", "starting_structure": "a measured one from the Crystallography Open Database"}, "values": {"static_permittivity": 8.82, "electronic_permittivity": 3.21, "ionic_permittivity": 5.61, "refractive_index": 1.79, "principal_refractive_indices": [1.787, 1.787, 1.801], "birefringence": 0.014, "reflectance_below_the_gap": 0.08, "electronic_polarisability_Å3_per_formula_unit": 12.3, "static_permittivity_tensor": [[9.44, 0, 0], [0, 9.44, 0], [0, 0, 7.57]], "electronic_permittivity_tensor": [[3.19, 0, 0], [0, 3.19, 0], [0, 0, 3.24]], "born_charges_e": [{"site": "Ga", "mean": 3.15, "tensor": [[3.29, -0.25, 0.1], [-0.25, 3.0, -0.06], [0.06, -0.03, 3.16]]}, {"site": "P", "mean": 3.91, "tensor": [[3.89, 0, 0], [0, 3.89, 0], [0, 0, 3.95]]}, {"site": "O1", "mean": -2.13, "tensor": [[-1.65, 0, 0], [0, -1.65, 0], [0, 0, -3.09]]}, {"site": "O2", "mean": -1.9, "tensor": [[-1.87, -0.08, 0.47], [-0.08, -1.97, -0.27], [0.46, -0.26, -1.85]]}, {"site": "O3", "mean": -1.85, "tensor": [[-2.36, 0.67, -0.59], [0.67, -1.59, 0.34], [-0.69, 0.4, -1.59]]}], "infrared_active_frequencies_cm-1": [143, 174, 230, 253, 328, 345, 352, 365, 404, 548, 592, 606, 678, 698, 945, 1084, 1136], "permittivity_that_each_adds": [0.87, 0.27, 0.02, 1.61, 0.87, 0.48, 0.05, 0.1, 0.0, 0.0, 0.15, 0.5, 0.33, 0.01, 0.08, 0.04, 0.23], "other_optical_frequencies_cm-1": [69, 216, 602], "highest_polar_longitudinal_frequency_cm-1": 1207}, "ground_state": {"method": "r²SCAN", "program": "dft", "energy_above_hull_meV_per_atom": 0, "magnetic_order": "none"}, "notes_on_the_results": {"notes": ["Of the 5.61 that the ions add to the mean permittivity, 1.61 comes from the vibration at 253 cm⁻¹ (kinetic energy 74% O and 26% Ga), 0.87 from that at 328 cm⁻¹ (73% O and 27% Ga) and 0.87 from that at 143 cm⁻¹ (60% O, 28% Ga and 12% P). The polar vibrations' mean frequency, weighted by what each adds and taken over inverse squares, is 245 cm⁻¹.", "The lowest optical vibration's kinetic energy is 76% O and 24% Ga, and the highest one's 65% O and 35% P."]}, "run_times": {"this_property": ["r²SCAN DFPT Γ-point phonons, permittivity and Born charges with their ground state (11 atoms, 100 k-points, 100-point k-mesh for the density and further k-points of its own for the field's response): 19 s on 16 vCPUs (AMD EPYC)."]}}